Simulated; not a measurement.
{"formula": "Ag4V2O7", "space_group": "Pbca", "property": "a calculation that gave no result", "of": "relaxed structure and ground state", "method": {"name": "rev-vdW-DF2", "program": "VASP 6.6.1", "in_general": "The crystal is relaxed with density functional theory in VASP, a plane-wave PAW code, using rev-vdW-DF2, a nonlocal van der Waals functional, with spin. DFT starts from a learned potential's guess (PET-MAD or PET-OMat) where that lies near the starting structure, and from the starting structure too where the guess goes far. A few collinear magnetic orders are tried wherever a moment survives, and the relaxation keeps the starting symmetry unless such an order lowers it. All this is at 0 K, for perfectly ordered crystals, without zero-point energy, spin–orbit coupling or a Hubbard U. VASP gives the energies, forces and stresses, and our own optimiser moves the atoms and the cell, with the stress corrected for the finite cutoff."}, "notes": ["Its times may leave out other runs that it had begun."], "structure": {"relaxed_in": null, "starting_structure": "a measured one from the Crystallography Open Database", "before_relaxation": {"space_group": "Pbca", "cell": {"a": 10.89, "b": 13.925, "c": 18.82}, "sites": [["Ag", "8c", 0.0009, 0.1409, 0.0898], ["Ag", "8c", 0.0018, 0.6235, 0.9165], ["Ag", "8c", 0.0091, 0.1146, 0.4176], ["Ag", "8c", 0.009, 0.1303, 0.9141], ["Ag", "8c", 0.2228, 0.1011, 0.6733], ["Ag", "8c", 0.2485, 0.1221, 0.3294], ["Ag", "8c", 0.2493, 0.1295, 0.8355], ["Ag", "8c", 0.2488, 0.1576, 0.161], ["V", "8c", 0.0142, 0.7493, 0.743], ["V", "8c", 0.0174, 0.0166, 0.2421], ["V", "8c", 0.2451, 0.0032, 0.9981], ["V", "8c", 0.2446, 0.7291, 0.5012], ["O", "8c", 0.01, 0.0818, 0.7089], ["O", "8c", 0.032, 0.622, 0.2105], ["O", "8c", 0.065, 0.5067, 0.3347], ["O", "8c", 0.085, 0.74, 0.324], ["O", "8c", 0.095, 0.6945, 0.6786], ["O", "8c", 0.127, 0.6926, 0.0009], ["O", "8c", 0.132, 0.0846, 0.0049], ["O", "8c", 0.144, 0.2381, 0.7584], ["O", "8c", 0.159, 0.5031, 0.0694], ["O", "8c", 0.168, 0.232, 0.4251], ["O", "8c", 0.168, 0.6114, 0.5003], ["O", "8c", 0.172, 0.0289, 0.2271], ["O", "8c", 0.172, 0.2333, 0.5783], ["O", "8c", 0.179, 0.5078, 0.9175]]}}, "notes_on_the_results": {"notes": ["It was stopped before it finished."]}, "run_times": {"this_calculation": ["The learned potential PET-OMat, first guess at the structure, which DFT may not use (208 atoms): 1.9 min on 4 vCPUs (AMD EPYC).", "VASP, rev-vdW-DF2 single point, 2 runs (208 atoms, 2 k-points, spin-polarised, light settings): 3.9 to 5.9 h each on 32 vCPUs (AMD EPYC).", "The learned potential PET-OMat, finite-difference Hessian to precondition DFT's relaxation, 2 runs (208 atoms): 76 s to 2.1 min each on 4 vCPUs (AMD EPYC).", "VASP, rev-vdW-DF2 relaxation, unfinished, 2 runs (208 atoms, 2 k-points): 5.0 h each on 32 vCPUs.", "Together these used 634 vCPU-hours."]}}